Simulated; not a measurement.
{"formula": "La6Ir2Te3Se", "space_group": "C2/m", "property": "relaxed structure and formation energy", "method": {"name": "r²SCAN+rVV10", "program": "our DFT code"}, "notes": ["A learned potential took the relaxation's first steps, and DFT finished it. No distortion of lower symmetry was looked for, except any that an order of spins or orbitals brings, so the crystal may be unstable against one.", "The values with spin–orbit coupling rest on a further run, with no atom moved. All the others leave it out. In our tests on six compounds, our DFT code and VASP differed by 0.01 eV per atom on average in the coupling's effect on the formation energy.", "The hull is built from a list of measured and predicted phases of these elements, in the same method. Most of those were relaxed by a learned potential and then loosely by DFT, which in a few left the potential's cell as it was.", "In our tests the cohesive energies of 22 transition metals missed by 0.4 eV per atom on average, and a compound carries its elements' errors in proportion.", "The states at the Fermi level are averaged over about 0.1 eV.", "A label such as La1 counts that element's sites, in the structure's order.", "Our list of phases has no other structure of this formula, so none was compared."], "values": {"formation_energy_eV_per_atom": -1.581, "energy_above_hull_meV_per_atom": 0, "cohesive_energy_eV_per_atom": 5.81, "band_gap_eV": 0.0, "states_at_fermi_level_per_eV_per_atom": 0.48, "unenhanced_sommerfeld_coefficient_mJ_per_K2_per_mol_of_atoms": 1.12, "density_g_per_cm3": 7.57, "volume_Å3_per_atom": 30.7, "magnetic_order": "none", "formation_energy_with_spin_orbit_eV_per_atom": -1.567, "band_gap_with_spin_orbit_eV": 0.0, "states_at_fermi_level_with_spin_orbit_per_eV_per_atom": 0.46, "dimensions_of_bonding": 3, "is_polar": false, "nearest_neighbours_Å": {"La–Ir": 2.79, "La–Se": 3.1, "La–Te": 3.23}, "neighbours": {"La1": "2 Ir at 2.92 Å, 1 Se at 3.15 Å and 3 Te (1 at 3.29 and 2 at 3.32 Å)", "La2": "3 Ir (1 at 2.91 and 2 at 2.98 Å) and 3 Te (1 at 3.33 and 2 at 3.41 Å)", "La3": "1 Ir at 2.79 Å, 2 Se at 3.10 Å and 3 Te (2 at 3.23 and 1 at 3.31 Å)", "Ir": "6 La at 2.79 to 2.98 Å [octahedron, angles 86 to 96°]", "Te1": "6 La (4 at 3.23 and 2 at 3.33 Å) [TeLa₆ octahedron, angles 79 to 101°]", "Te2": "6 La at 3.29 to 3.41 Å [TeLa₆ octahedron, angles 76 to 99°]", "Se": "6 La (4 at 3.10 and 2 at 3.15 Å) [SeLa₆ octahedron, angles 82 to 98°]"}, "lowest_mixture_of_other_formulas": [{"formula": "La6IrTe5", "space_group": "C2/m", "share_of_atoms": 0.6, "formation_energy_eV_per_atom": -1.688, "structure_is_by_analogy": true}, {"formula": "La3IrSe2", "space_group": "Fddd", "share_of_atoms": 0.25, "formation_energy_eV_per_atom": -1.77, "structure_is_from": "Alexandria"}, {"formula": "LaIr", "space_group": "P6_3/mmc", "share_of_atoms": 0.15, "formation_energy_eV_per_atom": -0.748, "structure_is_from": "Alexandria"}], "energy_above_that_mixture_meV_per_atom": -13}, "structure": {"cell": {"a": 19.5, "b": 4.32, "c": 9.132, "beta": 106.7}, "sites": [["La", "4i", 0.1682, 0, 0.6207], ["La", "4i", 0.1772, 0, 0.065], ["La", "4i", 0.4821, 0, 0.2488], ["Ir", "4i", 0.3328, 0, 0.1653], ["Te", "2a", 0, 0, 0], ["Te", "4i", 0.3411, 0, 0.6601], ["Se", "2c", 0, 0, 0.5]], "relaxed_in": "r²SCAN+rVV10", "before_relaxation": {"source": "a calculated one from the Alexandria database", "space_group": "C2/m", "cell": {"a": 19.622, "b": 4.333, "c": 9.151, "beta": 106.61}, "sites": [["La", "4i", 0.1681, 0, 0.6207], ["La", "4i", 0.1765, 0, 0.0634], ["La", "4i", 0.4839, 0, 0.2502], ["Ir", "4i", 0.3325, 0, 0.1652], ["Te", "2a", 0, 0, 0], ["Te", "4i", 0.3407, 0, 0.6602], ["Se", "2c", 0, 0, 0.5]]}}, "notes_on_the_results": {"notes": ["Through its 3 Te and 1 Se, La1 shares edges with 5 La, and corners with 10 La (La–Se/Te–La 76 to 180°). Through its 3 Te, La2 shares edges with 3 La, and corners with 9 La (La–Te–La 76 to 180°). Through its 3 Te and 2 Se, La3 shares edges with 8 La, and corners with 9 La (La–Se/Te–La 79 to 180°). That count leaves out Ir.", "The formation energy is relative to double hcp La, fcc Ir, trigonal Te and trigonal Se.", "No lower state came from starting with parallel or opposed spins."], "on_the_method": {"known_error": "On compounds with a large volume per atom in our tests, it missed measured formation enthalpies by 0.06 eV per atom and volumes by 1.7% on average. Its competing phases and elements may have used any of our builds. Put on one zero, their energies agreed within 0.13 meV per atom in nine of ten, but about one magnetic run in fifty ended in another state."}}, "run_times": {"relaxation_and_ground_state": ["The learned potential PET-MAD, first guess at the structure, which DFT may not use (12 atoms): 14 s on 4 vCPUs (AMD EPYC).", "Our DFT code, r²SCAN+rVV10 single point (12 atoms, 24 k-points, spin-polarised): 32 s on 4 vCPUs (AMD EPYC).", "Our DFT code, r²SCAN+rVV10 single point, 12 runs (12 atoms): from 8 s (96 k-points, light settings) to 30 s (96 k-points, spin-polarised, light settings) on 16 vCPUs (AMD EPYC), summing to 4.0 min.", "Our DFT code, r²SCAN+rVV10 relaxation (12 atoms, 108 k-points, 6 steps): 18 s on 16 vCPUs (AMD EPYC).", "Our DFT code, r²SCAN+rVV10 single point with band energies (12 atoms, 135 k-points, bands at 196 k-points): 26 s on 16 vCPUs (AMD EPYC).", "Our DFT code, r²SCAN+rVV10 single point with density of states (12 atoms, 80 k-points, 640-point k-mesh for the density of states): 25 s on 16 vCPUs (AMD EPYC).", "Our DFT code, r²SCAN+rVV10+SOC single point with density of states (12 atoms, 80 k-points, 640-point k-mesh for the density of states): 1.8 min on 16 vCPUs (AMD EPYC).", "Together these used 1.9 vCPU-hours."]}}